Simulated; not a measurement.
{"formula": "Y6AlS4", "space_group": "Cmcm", "property": "orbital make-up of the electronic states", "method": {"name": "r²SCAN, with Löwdin's projections of the states", "program": "our DFT code", "known_error": "In our tests on 61 crystals, our DFT code and VASP agreed within 0.05 eV on a centre and 1 point on a share nine times in ten, but another choice of orbitals often changes a share by 10 to 60% of itself, and typically moves a centre by 0.1 eV, or by 0.3 for an early metal's d and 0.7 for a metal's p."}, "notes": ["Our DFT code projects the states on free atoms' orbitals, made orthogonal by Löwdin's method, and our own script averages over energy, so counts and shares are approximate.", "A shell's centre is the mean energy of the middle 80% of its filled states, over all its element's atoms, and its marks are the means around their 10% and 90% points. Its count includes its share of the bonds, so a formally empty shell has one too.", "Energies are from the Fermi level, and states are counted down to −17 eV. A shell may have gaps between its marks, so its centre is a mean and needn't be a level. Weight in a distant band can pull a mark far out, and the centre too.", "Densities of states are of both spins, and are converged to about 5%, except beside narrow peaks and in dips. Those at the Fermi level are averaged over about 0.1 eV, so beside a steep edge they take in its tail.", "The rest of the states lies in shells that aren't named, such as most elements' outer s, or in no orbital, as between the atoms. Most metals' empty p shells aren't projected on, so their neighbours' counts and shares take in part of that weight.", "The d shell of Y is wide enough to take in part of the neighbours' states, so its weight in the filled states and at the Fermi level can be too high."], "structure": {"cell": {"a": 3.914, "b": 13.043, "c": 20.006}, "sites": [["Y", "4a", 0, 0, 0], ["Y", "4c", 0, 0.1576, 0.25], ["Y", "8f", 0, 0.2716, 0.5861], ["Y", "8f", 0, 0.4555, 0.1613], ["Al", "4c", 0, 0.8332, 0.25], ["S", "8f", 0, 0.0912, 0.1219], ["S", "8f", 0, 0.3617, 0.0391]], "relaxed_in": "r²SCAN", "starting_structure": "a calculated one from the Alexandria database"}, "values": {"filled_shells": {"Y 4d": {"electrons_per_atom": 2.1, "centre_eV": -2.97, "lower_mark_eV": null, "upper_mark_eV": -0.3}, "Al 3p": {"electrons_per_atom": 2.5, "centre_eV": -1.58, "lower_mark_eV": -2.8, "upper_mark_eV": -0.8}, "S 3p": {"electrons_per_atom": 4.6, "centre_eV": -5.38, "lower_mark_eV": -6.4, "upper_mark_eV": -4.6}}, "states_at_the_fermi_level_per_eV_per_atom": 0.49, "mean_states_per_eV_per_atom_in_ranges_from_the_fermi_level": {"−1.5 to 0 eV": 0.44, "−0.3 to 0 eV": 0.58, "0 to 0.3 eV": 0.54, "0 to 1.5 eV": 0.55}, "shares_at_the_fermi_level_percent": {"Y 4d": 82, "Al 3p": 4, "S 3p": 4, "the rest": 10}, "states_at_the_fermi_level_per_eV_per_atom_of_its_element": {"Y 4d": 0.73, "Al 3p": 0.22, "S 3p": 0.053}}, "ground_state": {"method": "r²SCAN", "program": "our DFT code", "energy_above_hull_meV_per_atom": 0, "magnetic_order": "none"}, "notes_on_the_results": {"notes": ["Part of Y 4d lies far down, among the s bands, which pull its lower mark down to −9.2 eV, so that isn't given as a value.", "Within 1.5 eV of the Fermi level the density of states, per eV and atom and averaged over about 0.1 eV, is highest (0.65) at +0.25 eV. Within 1.5 eV of the Fermi level it is lowest (0.33) at −0.95 eV."]}, "run_times": {"this_property": ["Our DFT code, r²SCAN single point with density of states (22 atoms, 300 k-points, 1,296-point k-mesh for the density of states): 1.8 min on 16 vCPUs (AMD EPYC)."]}}